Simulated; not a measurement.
{"formula": "LaFe9Si4", "space_group": "I4/mcm", "property": "orbital make-up of the electronic states", "method": {"name": "r²SCAN, with Löwdin's projections of the states", "program": "our DFT code", "known_error": "In our tests on 61 crystals, our DFT code and VASP agreed within 0.05 eV on a centre and 1 point on a share nine times in ten, but another choice of orbitals often changes a share by 10 to 60% of itself, and typically moves a centre by 0.1 eV, or by 0.3 for an early metal's d and 0.7 for a metal's p."}, "notes": ["Our DFT code projects the states on free atoms' orbitals, made orthogonal by Löwdin's method, and our own script averages over energy, so counts and shares are approximate.", "A shell's centre is the mean energy of the middle 80% of its filled states, over all its element's atoms, and its marks are the means around their 10% and 90% points. Its count includes its share of the bonds, so a formally empty shell has one too.", "Energies are from the Fermi level, and states are counted down to −12 eV, or −17 for La 5d and Si 3p. A shell may have gaps between its marks, so its centre is a mean and needn't be a level. Weight in a distant band can pull a mark far out, and the centre too.", "Densities of states are of both spins, and are converged to about 5%, except beside narrow peaks and in dips. Those at the Fermi level are averaged over about 0.1 eV, so beside a steep edge they take in its tail.", "The rest of the states lies in shells that aren't named, such as most elements' outer s, or in no orbital, as between the atoms. Most metals' empty p shells aren't projected on, so their neighbours' counts and shares take in part of that weight.", "The d shell of La is wide enough to take in part of the neighbours' states, so its weight in the filled states and at the Fermi level can be too high.", "The f shell of La is empty in the free atom, so its count is mixed in from other states, and its weight in the filled states and at the Fermi level depends much on the projection.", "The remaining notes are on the crystal's structure and ground state.", "r²SCAN puts the magnetic metals Cr, Fe and Co too low in energy beside many of their compounds, so one that has been made can seem unstable, most of all where that element is among its competing phases.", "r²SCAN can give a metal moments that are too large, or that the real one lacks, and can choose the wrong order."], "values": {"filled_shells": {"La 5d": {"electrons_per_atom": 2.4, "centre_eV": -2.57, "lower_mark_eV": -7.3, "upper_mark_eV": -0.3}, "La 4f": {"electrons_per_atom": 0.2, "centre_eV": -1.74, "lower_mark_eV": -4.9, "upper_mark_eV": -0.2}, "Fe 3d": {"electrons_per_atom": 6.8, "centre_eV": -2.67, "lower_mark_eV": -4.8, "upper_mark_eV": -0.8}, "Si 3p": {"electrons_per_atom": 3.2, "centre_eV": -4.0, "lower_mark_eV": -7.0, "upper_mark_eV": -1.0}}, "states_at_the_fermi_level_per_eV_per_atom": 0.67, "mean_states_per_eV_per_atom_in_ranges_from_the_fermi_level": {"−1.5 to 0 eV": 0.87, "−0.3 to 0 eV": 0.77, "0 to 0.3 eV": 0.62, "0 to 1.5 eV": 0.64}, "shares_at_the_fermi_level_percent": {"Fe 3d": 64, "Si 3p": 17, "La 5d": 7, "La 4f": 1, "the rest": 10}, "states_at_the_fermi_level_per_eV_per_atom_of_its_element": {"La 5d": 0.71, "La 4f": 0.11, "Fe 3d": 0.67, "Si 3p": 0.41}}, "structure": {"cell": {"a": 8.052, "c": 11.68}, "sites": [["La", "4a", 0, 0, 0.25], ["Fe", "4d", 0, 0.5, 0], ["Fe", "16k", 0.0635, 0.2029, 0], ["Fe", "16l", 0.1148, 0.6148, 0.3219], ["Si", "16l", 0.1786, 0.6786, 0.1201]], "relaxed_in": "r²SCAN", "starting_structure": "a calculated one from the Materials Project"}, "ground_state": {"method": "r²SCAN", "program": "our DFT code", "energy_above_hull_meV_per_atom": 33, "magnetic_order": "ferromagnetic"}, "notes_on_the_results": {"notes": ["Within 1.5 eV of the Fermi level the density of states, per eV and atom and averaged over about 0.1 eV, is highest (1.27) at −1.35 eV. Within 1.5 eV of the Fermi level it is lowest (0.54) at +0.60 eV."]}, "run_times": {"this_property": ["Our DFT code, r²SCAN single point with density of states (28 atoms, 6×6×6 k-mesh, 11×11×11 k-mesh for the density of states, spin-polarised): 2.5 min on 16 vCPUs (AMD EPYC)."]}}